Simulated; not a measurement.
{"formula": "Li2Pb3USe6", "space_group": "C2/m", "property": "band gap", "method": {"name": "HSE06, without phonons or spin–orbit coupling", "program": "dft", "known_error": "We have no test on such magnets, and in our tests on four magnetic dioxides of actinides HSE06 missed the measured gap by 0.3 eV on average."}, "notes": ["Whether the gap is direct is judged in the zone of the magnetic cell, which is twice as large as the crystal's primitive cell and folds its bands.", "Spin–orbit coupling, which is left out, splits a partly filled f shell, and may change this gap markedly.", "The remaining notes are on the crystal's structure and ground state.", "A partly filled 5f shell has several states in r²SCAN, and a calculation can end in one that is up to 0.1 eV per atom above the lowest, with another gap and another ranking of the magnetic orders.", "The ground state's moments on uranium are the spins alone, without the orbital moments that spin–orbit coupling brings. The real moments on uranium, and their order, may be quite different, or they may vanish.", "r²SCAN puts the filled 5f levels of uranium too high and the empty ones too low, so the real gap may be much wider than r²SCAN's.", "r²SCAN+rVV10 can choose the wrong magnetic order, or give one to a crystal that really has none."], "caution": "The crystal's structure or ground state is in some doubt; see the notes after the results.", "values": {"band_gap_eV": 1.84, "gap_type": "indirect", "least_direct_gap_eV": 1.9, "band_gap_with_spin_orbit_eV": null}, "structure": {"cell": {"a": 7.18, "b": 12.425, "c": 7.395, "beta": 108.55}, "sites": [["Li", "4g", 0, 0.172, 0], ["Pb", "2c", 0, 0, 0.5], ["Pb", "4h", 0, 0.3343, 0.5], ["U", "2b", 0, 0.5, 0], ["Se", "4i", 0.2521, 0, 0.2367], ["Se", "8j", 0.2394, 0.337, 0.2234]], "relaxed_in": "r²SCAN+rVV10", "starting_structure": "a calculated one from the Alexandria database"}, "ground_state": {"method": "r²SCAN+rVV10", "program": "dft", "energy_above_hull_meV_per_atom": 24, "band_gap_eV": 0.75, "band_gap_with_spin_orbit_eV": 0.67, "magnetic_order": "antiferromagnetic", "kind_of_order_is_decided_in_this_method": false}, "notes_on_the_results": {"notes": ["HSE06 was started in more than one way, since it can stay in whichever state of an open shell it begins with.", "The run that is given began from a filling of the orbitals that a search in PBEsol+U had found, with a U on the d or f orbitals in its semilocal first stage alone.", "It ends 0.5 meV per atom below the state that HSE06 reaches from r²SCAN+rVV10's moments alone, on the same structure.", "Another state of the electrons lies only 0.5 meV per atom above this one in HSE06, and has a gap of about 1.7 eV, so the result hangs on a very small difference in energy.", "HSE06 with spin–orbit coupling isn't set up here for magnets. The change that the coupling makes in r²SCAN+rVV10 would leave a gap of 1.77 eV, but what it does to this partly filled shell there needn't hold in HSE06.", "The remaining notes are on the crystal's structure and ground state.", "The magnetic order is undecided, since the lowest states are too close to rank with confidence. The spins lie 7.2 Å or more apart and hardly couple, so they would be paramagnetic at all but the lowest temperatures.", "The gap depends on the order: in r²SCAN+rVV10 and on the same k-points, another state, with a net moment of 2.0 μB per formula unit, has a gap that is 0.23 eV narrower.", "The ground state's band edges weren't searched for again with spin–orbit coupling, so its gap with that may be too wide."]}, "run_times": {"this_property": ["HSE06 single point with band energies, 2 runs (24 atoms, 12 k-points, bands at 3 k-points, spin-polarised): 18 to 30 min each on 32 vCPUs (Intel Xeon).", "PBEsol+U single point, 2 runs (24 atoms, 4 k-points, spin-polarised): 32 s to 9.0 min each on 4 vCPUs (Intel Xeon).", "PBEsol+U search for the lowest filling of the orbitals (24 atoms, 4 k-points, spin-polarised, light settings): 13 min on 4 vCPUs (Intel Xeon).", "Together these used 27 vCPU-hours."]}}